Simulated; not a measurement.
{"material": "amorphous Si₅₃Al₄₀Zr₇ oxide", "nominal_atomic_percent": {"Al": 14.29, "O": 64.29, "Si": 18.93, "Zr": 2.5}, "how_its_cells_were_made": "The learned potential PET-MAD-S 1.6 cooled 6 melts of about 98 atoms (starting temperature 3700 to 4400 K) at 81 to 98 K/ps, with its pressure corrected to DFT's, to 45% of their starting temperature, and then to 300 K in a few ps. VASP, in r²SCAN+rVV10 without spin, then relaxed each glass's atoms and volume at 0 K. Springs kept the hot anions from pairing. So fast a quench leaves more disorder than a real glass has, and the composition may really crystallise or unmix.", "cell": "Number 4 of 6. One cell's values scatter about the glass's.", "atoms_in_the_cell": {"Al": 14, "O": 63, "Si": 19, "Zr": 2}, "structure": {"method": "A learned potential's quench, last relaxed in r²SCAN+rVV10 by our DFT code.", "cubic_cell_side_angstrom": 10.884, "positions_angstrom": {"Al": [[4.68, 2.09, 10.18], [4.55, 0.94, 7.26], [0.58, 9.95, 2.35], [0.68, 7.2, 2.21], [7.4, 9.21, 4.69], [9.42, 0.06, 4.07], [7.19, 1.63, 4.95], [0.09, 2.88, 2.65], [10.67, 3.92, 8.3], [9.2, 6.2, 10.05], [8.31, 3.78, 10.52], [1.92, 1.74, 8.6], [2.09, 5.14, 8.06], [8.67, 4.47, 4.88]], "O": [[5.75, 5.01, 7.22], [10.11, 3.43, 4.61], [4.31, 3.23, 3.6], [9.78, 6.88, 2.55], [9.27, 5.85, 5.74], [7.47, 3.38, 5.58], [5.02, 3.25, 0.56], [3.21, 5.66, 6.89], [9.68, 4.51, 9.61], [1.73, 6.25, 1.3], [0.66, 1.56, 5.99], [1.51, 9.85, 5.74], [3.17, 8.04, 5.03], [7.3, 3.45, 9.19], [8.47, 5.41, 0.65], [9.7, 3.06, 7.19], [1.19, 8.45, 3.41], [5.6, 8.85, 5.11], [5.12, 7.52, 7.35], [7.89, 2.91, 1.06], [9.66, 9.68, 2.73], [7.62, 8.12, 3.36], [10.69, 9.78, 9.82], [8.6, 8.28, 0.78], [9.02, 1.25, 5.41], [5.93, 0.89, 10.25], [0.45, 0.19, 3.84], [2.39, 5.56, 9.66], [2.83, 0.95, 7.37], [9.48, 1.54, 2.75], [2.83, 1.62, 10.26], [0.34, 5.54, 7.55], [5.1, 10.18, 7.49], [0.75, 2.32, 1.07], [4.04, 6.75, 0.36], [10.42, 4.45, 2.14], [5.04, 6.3, 5.03], [7.48, 10.85, 4.17], [6.12, 8.03, 0.7], [8.73, 0.85, 9.88], [5.76, 5.67, 2.03], [5.92, 1.53, 6.22], [7.38, 8.94, 6.67], [10.61, 7.12, 10.02], [0.26, 1.28, 8.93], [2.04, 8.12, 10.21], [9.4, 10.46, 7.72], [9.78, 7.84, 7.36], [7.28, 9.62, 9.88], [2.93, 1.01, 4.53], [9.27, 9.41, 5.25], [6.92, 2.17, 3.19], [1.59, 2.98, 3.56], [1.51, 3.46, 8.28], [3.21, 1.63, 1.94], [0.73, 7.24, 5.63], [7.75, 7.04, 9.55], [4.56, 7.84, 2.8], [4.82, 2.35, 8.41], [1.54, 10.74, 1.15], [0.32, 8.57, 1.17], [8.05, 4.92, 3.28], [7.62, 0.29, 1.26]], "Si": [[0.47, 8.46, 10.43], [9.12, 5.32, 2.17], [2.51, 6.64, 10.81], [7.36, 8.19, 10.6], [8.01, 1.65, 2.06], [5.72, 8.91, 6.84], [1.5, 0.49, 5.12], [7.33, 0.23, 10.52], [5.13, 7.03, 1.48], [4.59, 7.7, 4.38], [9.05, 9.18, 6.85], [8.84, 8.33, 2.36], [1.62, 8.42, 5.01], [10.14, 2.35, 5.83], [2.01, 1.37, 0.86], [10.44, 6.59, 6.54], [3.01, 2.27, 3.43], [4.73, 6.08, 6.64], [10.02, 0.18, 9.11]], "Zr": [[5.72, 3.72, 2.26], [6.48, 3.25, 7.47]]}}, "density": {"method": "The volume that VASP's r²SCAN+rVV10 gave after the learned potential's quench.", "known_error": "It was 4% from the measured density (root mean square) in 45 oxide glasses and dense films.", "g_per_cm3": 2.71}, "thermal_conductivity": {"method": "Calculated by the harmonic theory of Allen and Feldman, in r²SCAN+rVV10 without spin, by our plane-wave PAW DFT code. That relaxed the cell's atoms again at its volume, to 0.003 eV/Å, and found its force constants by perturbation theory, at 500 eV and Γ. They were interpolated to 4×4×4 wavevectors, with the long-ranged forces of the Born charges. A mode's diffusivity sums its couplings to the others by the heat flux, and we gave that sum's delta function a Gaussian's standard deviation of 1.5 meV, which is four spacings of the lower half of the modes. The modes have Bose–Einstein statistics, and the structure is frozen at every temperature. Anharmonicity, the long free paths of sound waves, any electrons' heat and a film's interfaces are left out.", "known_error": "It usually reads low, and it failed its check on films. For about 55 bulk oxide glasses at room temperature, it gave a median 0.8 of the measured value, and 0.65 to 1.1 for eight in ten. About a quarter of those were measured as diffusivities, which we multiplied by our own heat capacities. For 19 oxide and nitride films the median was 0.8 too, but that range was 0.5 to 1.6, and it predicted the changes between one laboratory's films no better than assuming none. In–Zn and In–Ga–Zn oxides read 0.45 to 0.75, and no oxide of Hf or Zr could be checked. Other temperatures are nearly unchecked, and the cold values can be much lower still, as Si₃N₄'s was at 100 K.", "at_300_k_w_per_m_k": 0.905, "along_x_y_and_z_at_300_k_w_per_m_k": [0.866, 0.977, 0.872], "by_temperature_w_per_m_k": {"100 K": 0.414, "150 K": 0.601, "200 K": 0.735, "250 K": 0.832, "300 K": 0.905, "400 K": 1.0, "500 K": 1.06, "600 K": 1.1}}, "dielectric_response": {"method": "Perturbation theory in r²SCAN+rVV10 by our DFT code, on a shifted 2×2×2 mesh, with the ions' part from the harmonic modes at Γ. One soft mode can dominate that part in a cell.", "known_error": "These weren't themselves checked against measurements. In 356 oxide cells both constants were a median 2% above those of a method in VASP, whose static constant erred by about 25% against measured oxides. That one was 1.6 to 1.8 times too high for five of nine films with much La or Zr, and only 0.4 to 0.6 of the four highest measured constants, those of Nb₂O₅, SrTa₂O₆, LaLuO₃ and a bismuth borate.", "electronic_dielectric_constant": 2.48, "static_dielectric_constant": 5.66, "mean_born_charges_e": {"Al": 2.76, "O": -1.72, "Si": 3.24, "Zr": 4.14}}, "run_times": ["r²SCAN+rVV10 relaxation, perturbation theory with a field and Allen–Feldman sums in our DFT code (98 atoms): 249 s on 16 vCPUs (AMD EPYC)."]}